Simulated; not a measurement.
{"series": "on α-cristobalite SiO₂(101) with 4.9 single silanols per nm²: first SiH₂I₂ binds at O–H and loses I as HI; and in this step the radical R takes a hydrogen from the grafted group's central atom", "what_changes": "the radical R", "about": "These values are gathered from the members' own records, and the series may have further members that aren't given here. A pair of members is compared in the methods that have both. The methods disagree on it if two put it in opposite orders, each by more than any stated margin, and it's otherwise too close to tell if one is within that margin. Signs are counted likewise. A percentage is null where the mean size is within the margin. Agreement between methods doesn't show that they're right.", "quantities": [{"quantity": "the barrier from the lowest earlier minimum on the surface to the saddle, in eV", "methods_and_checks": ["Plane-wave PAW DFT on slabs in VASP 6.6.1, with no zero-point terms. A learned potential proposed the structures, r²SCAN+rVV10 converged them, and any other method is a single point on those. This sort of step hasn't been checked against measurements. Where 17 of our saddles' energies from the gas were set against experiments, mostly for small molecules on silicon and metals, r²SCAN+rVV10 was off by 0.38 eV on average (70% of their mean size), and too low in 16. On the same structures the error was 0.30 eV (55%) in rev-vdW-DF2, 0.28 eV (51%) in RPBE. These checks, and any counts of repeated searches, are from calculations in our DFT code, another code. On our DFT code's structures for 81 cases, VASP's barriers and energies differed from that code's by a mean 0.016 eV in r²SCAN+rVV10 (1.4% of their mean size), by 0.009 eV or less in HSE06-D3(BJ) and RPBE (under 1%), and by 0.031 eV in rev-vdW-DF2 (3%). In the 38 quickest of 64 cases that were repeated whole, r²SCAN+rVV10's values differed by a median 0.013 eV (1%). But three of those searches ended with another path or site, and had values up to fourfold, or 1.5 eV, apart. RPBE has no dispersion term, so can put a state that dispersion binds, as it does a large adsorbed molecule, far too high. The methods' agreement is therefore also counted without it. A value “on a cluster” is a hybrid's on the slab, corrected to the named method on a cluster that is cut from it, and so isn't independent of that hybrid's."], "members": [{"member": "H", "note": "A path with no barrier was found."}, {"member": "NH₂", "note": "Its own record lists a doubt. Its radical was aimed by rule, with no wider search. It takes a hydrogen bond from an OH at the path's start and at its top saddle.", "r²SCAN+rVV10": 0.08, "CCSD(T) on a cluster": 0.29, "HSE06-D3(BJ)": 0.11, "rev-vdW-DF2": -0.03, "RPBE": 0.02, "ωB97M-V on a cluster": 0.24}, {"member": "O", "note": "A path with no barrier was found."}, {"member": "OH", "note": "Its own record lists a doubt. Its radical was aimed by rule, with no wider search. It takes a hydrogen bond from an OH at the path's start and at its top saddle. Its saddle is very loose, or another motion's.", "r²SCAN+rVV10": 0.22, "CCSD(T) on a cluster": 0.18, "HSE06-D3(BJ)": 0.17, "rev-vdW-DF2": 0.21, "RPBE": 0.12, "ωB97M-V on a cluster": 0.18}], "agreement": {"margin": 0.03, "all methods but CCSD(T) on a cluster and RPBE and ωB97M-V on a cluster": {"on_each_member's_sign": {"agree": 1, "disagree": 0, "too_close_to_tell": 1}, "on_each_pair's_order": {"agree": 1, "disagree": 0}}, "all methods": {"on_each_member's_sign": {"agree": 1, "disagree": 0, "too_close_to_tell": 1}, "on_each_pair's_order": {"agree": 0, "disagree": 1}}, "HSE06-D3(BJ) against r²SCAN+rVV10": {"on_each_member's_sign": {"agree": 2, "disagree": 0}, "on_each_pair's_order": {"agree": 1, "disagree": 0}, "mean_difference": -0.01, "mean_absolute_difference_as_percent_of_the_mean_size": 26.7, "mean_absolute_difference_in_changes_between_members_as_percent_of_their_mean_size": 57.1}, "rev-vdW-DF2 against r²SCAN+rVV10": {"on_each_member's_sign": {"agree": 1, "disagree": 0, "too_close_to_tell": 1}, "on_each_pair's_order": {"agree": 1, "disagree": 0}, "mean_difference": -0.06, "mean_absolute_difference_as_percent_of_the_mean_size": 40.0, "mean_absolute_difference_in_changes_between_members_as_percent_of_their_mean_size": 71.4}, "CCSD(T) on a cluster against r²SCAN+rVV10": {"on_each_member's_sign": {"agree": 2, "disagree": 0}, "on_each_pair's_order": {"agree": 0, "disagree": 1}, "mean_difference": 0.085, "mean_absolute_difference_as_percent_of_the_mean_size": 83.3, "mean_absolute_difference_in_changes_between_members_as_percent_of_their_mean_size": 178.6}, "RPBE against r²SCAN+rVV10": {"on_each_member's_sign": {"agree": 1, "disagree": 0, "too_close_to_tell": 1}, "on_each_pair's_order": {"agree": 1, "disagree": 0}, "mean_difference": -0.08, "mean_absolute_difference_as_percent_of_the_mean_size": 53.3, "mean_absolute_difference_in_changes_between_members_as_percent_of_their_mean_size": 28.6}, "ωB97M-V on a cluster against r²SCAN+rVV10": {"on_each_member's_sign": {"agree": 2, "disagree": 0}, "on_each_pair's_order": {"agree": 0, "disagree": 1}, "mean_difference": 0.06, "mean_absolute_difference_as_percent_of_the_mean_size": 66.7, "mean_absolute_difference_in_changes_between_members_as_percent_of_their_mean_size": 142.9}}}, {"quantity": "the largest rise on the whole way from the reactants to the products, any desorption included, in eV", "methods_and_checks": ["Plane-wave PAW DFT on slabs in VASP 6.6.1, with no zero-point terms. A learned potential proposed the structures, r²SCAN+rVV10 converged them, and any other method is a single point on those. This sort of step hasn't been checked against measurements. Where 17 of our saddles' energies from the gas were set against experiments, mostly for small molecules on silicon and metals, r²SCAN+rVV10 was off by 0.38 eV on average (70% of their mean size), and too low in 16. On the same structures the error was 0.30 eV (55%) in rev-vdW-DF2, 0.28 eV (51%) in RPBE. These checks, and any counts of repeated searches, are from calculations in our DFT code, another code. On our DFT code's structures for 81 cases, VASP's barriers and energies differed from that code's by a mean 0.016 eV in r²SCAN+rVV10 (1.4% of their mean size), by 0.009 eV or less in HSE06-D3(BJ) and RPBE (under 1%), and by 0.031 eV in rev-vdW-DF2 (3%). In the 38 quickest of 64 cases that were repeated whole, r²SCAN+rVV10's values differed by a median 0.013 eV (1%). But three of those searches ended with another path or site, and had values up to fourfold, or 1.5 eV, apart. RPBE has no dispersion term, so can put a state that dispersion binds, as it does a large adsorbed molecule, far too high. The methods' agreement is therefore also counted without it. A value “on a cluster” is a hybrid's on the slab, corrected to the named method on a cluster that is cut from it, and so isn't independent of that hybrid's."], "members": [{"member": "H", "note": "No saddle was found. Its radical was aimed by rule, with no wider search.", "r²SCAN+rVV10": 0.09, "CCSD(T) on a cluster": 0.1, "HSE06-D3(BJ)": 0.11, "rev-vdW-DF2": 0.09, "RPBE": 0.0, "ωB97M-V on a cluster": 0.1}, {"member": "NH₂", "note": "Its own record lists a doubt. Its radical was aimed by rule, with no wider search. It takes a hydrogen bond from an OH at the path's start and at its top saddle.", "r²SCAN+rVV10": 0.66, "CCSD(T) on a cluster": 0.64, "HSE06-D3(BJ)": 0.67, "rev-vdW-DF2": 0.65, "RPBE": 0.32, "ωB97M-V on a cluster": 0.65}, {"member": "O", "note": "No saddle was found. Its own record lists a doubt. Its radical was aimed by rule, with no wider search.", "r²SCAN+rVV10": 0.44, "HSE06-D3(BJ)": 0.34, "rev-vdW-DF2": 0.6, "RPBE": 0.28}, {"member": "OH", "note": "Its own record lists a doubt. Its radical was aimed by rule, with no wider search. It takes a hydrogen bond from an OH at the path's start and at its top saddle.", "r²SCAN+rVV10": 0.55, "CCSD(T) on a cluster": 0.5, "HSE06-D3(BJ)": 0.53, "rev-vdW-DF2": 0.51, "RPBE": 0.22, "ωB97M-V on a cluster": 0.5}], "agreement": {"margin": 0.03, "all methods but CCSD(T) on a cluster and RPBE and ωB97M-V on a cluster": {"on_each_member's_sign": {"agree": 4, "disagree": 0}, "on_each_pair's_order": {"agree": 5, "disagree": 1}}, "all methods": {"on_each_member's_sign": {"agree": 3, "disagree": 0, "too_close_to_tell": 1}, "on_each_pair's_order": {"agree": 5, "disagree": 1}}, "HSE06-D3(BJ) against r²SCAN+rVV10": {"on_each_member's_sign": {"agree": 4, "disagree": 0}, "on_each_pair's_order": {"agree": 6, "disagree": 0}, "mean_difference": -0.0225, "mean_absolute_difference_as_percent_of_the_mean_size": 8.6, "mean_absolute_difference_in_changes_between_members_as_percent_of_their_mean_size": 21.4}, "rev-vdW-DF2 against r²SCAN+rVV10": {"on_each_member's_sign": {"agree": 4, "disagree": 0}, "on_each_pair's_order": {"agree": 5, "disagree": 1}, "mean_difference": 0.0275, "mean_absolute_difference_as_percent_of_the_mean_size": 12.1, "mean_absolute_difference_in_changes_between_members_as_percent_of_their_mean_size": 33.5}, "RPBE against r²SCAN+rVV10": {"on_each_member's_sign": {"agree": 3, "disagree": 0, "too_close_to_tell": 1}, "on_each_pair's_order": {"agree": 5, "disagree": 1}, "mean_difference": -0.23, "mean_absolute_difference_as_percent_of_the_mean_size": 52.9, "mean_absolute_difference_in_changes_between_members_as_percent_of_their_mean_size": 50.5}, "CCSD(T) on a cluster against r²SCAN+rVV10": {"on_each_member's_sign": {"agree": 3, "disagree": 0}, "on_each_pair's_order": {"agree": 3, "disagree": 0}, "mean_difference": -0.02, "mean_absolute_difference_as_percent_of_the_mean_size": 6.2, "mean_absolute_difference_in_changes_between_members_as_percent_of_their_mean_size": 10.5}, "ωB97M-V on a cluster against r²SCAN+rVV10": {"on_each_member's_sign": {"agree": 3, "disagree": 0}, "on_each_pair's_order": {"agree": 3, "disagree": 0}, "mean_difference": -0.0167, "mean_absolute_difference_as_percent_of_the_mean_size": 5.4, "mean_absolute_difference_in_changes_between_members_as_percent_of_their_mean_size": 10.5}}}, {"quantity": "the saddle's energy from the gas, in eV", "methods_and_checks": ["Plane-wave PAW DFT on slabs in VASP 6.6.1, with no zero-point terms. A learned potential proposed the structures, r²SCAN+rVV10 converged them, and any other method is a single point on those. This sort of step hasn't been checked against measurements. Where 17 of our saddles' energies from the gas were set against experiments, mostly for small molecules on silicon and metals, r²SCAN+rVV10 was off by 0.38 eV on average (70% of their mean size), and too low in 16. On the same structures the error was 0.30 eV (55%) in rev-vdW-DF2, 0.28 eV (51%) in RPBE. These checks, and any counts of repeated searches, are from calculations in our DFT code, another code. On our DFT code's structures for 81 cases, VASP's barriers and energies differed from that code's by a mean 0.016 eV in r²SCAN+rVV10 (1.4% of their mean size), by 0.009 eV or less in HSE06-D3(BJ) and RPBE (under 1%), and by 0.031 eV in rev-vdW-DF2 (3%). In the 38 quickest of 64 cases that were repeated whole, r²SCAN+rVV10's values differed by a median 0.013 eV (1%). But three of those searches ended with another path or site, and had values up to fourfold, or 1.5 eV, apart. RPBE has no dispersion term, so can put a state that dispersion binds, as it does a large adsorbed molecule, far too high. The methods' agreement is therefore also counted without it. A value “on a cluster” is a hybrid's on the slab, corrected to the named method on a cluster that is cut from it, and so isn't independent of that hybrid's."], "members": [{"member": "H", "note": "A path with no barrier was found."}, {"member": "NH₂", "note": "Its own record lists a doubt. Its radical was aimed by rule, with no wider search. It takes a hydrogen bond from an OH at the path's start and at its top saddle.", "r²SCAN+rVV10": -0.51, "CCSD(T) on a cluster": -0.3, "HSE06-D3(BJ)": -0.48, "rev-vdW-DF2": -0.63, "RPBE": -0.29, "ωB97M-V on a cluster": -0.34}, {"member": "O", "note": "A path with no barrier was found."}, {"member": "OH", "note": "Its own record lists a doubt. Its radical was aimed by rule, with no wider search. It takes a hydrogen bond from an OH at the path's start and at its top saddle. Its saddle is very loose, or another motion's.", "r²SCAN+rVV10": -0.19, "CCSD(T) on a cluster": -0.15, "HSE06-D3(BJ)": -0.16, "rev-vdW-DF2": -0.26, "RPBE": -0.08, "ωB97M-V on a cluster": -0.15}], "agreement": {"margin": 0.03, "all methods but CCSD(T) on a cluster and RPBE and ωB97M-V on a cluster": {"on_each_member's_sign": {"agree": 2, "disagree": 0}, "on_each_pair's_order": {"agree": 1, "disagree": 0}}, "all methods": {"on_each_member's_sign": {"agree": 2, "disagree": 0}, "on_each_pair's_order": {"agree": 1, "disagree": 0}}, "HSE06-D3(BJ) against r²SCAN+rVV10": {"on_each_member's_sign": {"agree": 2, "disagree": 0}, "on_each_pair's_order": {"agree": 1, "disagree": 0}, "mean_difference": 0.03, "mean_absolute_difference_as_percent_of_the_mean_size": 8.6, "mean_absolute_difference_in_changes_between_members_as_percent_of_their_mean_size": 0.0}, "rev-vdW-DF2 against r²SCAN+rVV10": {"on_each_member's_sign": {"agree": 2, "disagree": 0}, "on_each_pair's_order": {"agree": 1, "disagree": 0}, "mean_difference": -0.095, "mean_absolute_difference_as_percent_of_the_mean_size": 27.1, "mean_absolute_difference_in_changes_between_members_as_percent_of_their_mean_size": 15.6}, "CCSD(T) on a cluster against r²SCAN+rVV10": {"on_each_member's_sign": {"agree": 2, "disagree": 0}, "on_each_pair's_order": {"agree": 1, "disagree": 0}, "mean_difference": 0.125, "mean_absolute_difference_as_percent_of_the_mean_size": 35.7, "mean_absolute_difference_in_changes_between_members_as_percent_of_their_mean_size": 53.1}, "RPBE against r²SCAN+rVV10": {"on_each_member's_sign": {"agree": 2, "disagree": 0}, "on_each_pair's_order": {"agree": 1, "disagree": 0}, "mean_difference": 0.165, "mean_absolute_difference_as_percent_of_the_mean_size": 47.1, "mean_absolute_difference_in_changes_between_members_as_percent_of_their_mean_size": 34.4}, "ωB97M-V on a cluster against r²SCAN+rVV10": {"on_each_member's_sign": {"agree": 2, "disagree": 0}, "on_each_pair's_order": {"agree": 1, "disagree": 0}, "mean_difference": 0.105, "mean_absolute_difference_as_percent_of_the_mean_size": 30.0, "mean_absolute_difference_in_changes_between_members_as_percent_of_their_mean_size": 40.6}}}, {"quantity": "the reaction energy, in eV", "methods_and_checks": ["Plane-wave PAW DFT on slabs in VASP 6.6.1, with no zero-point terms. A learned potential proposed the structures, r²SCAN+rVV10 converged them, and any other method is a single point on those. This sort of step hasn't been checked against measurements. Where 17 of our saddles' energies from the gas were set against experiments, mostly for small molecules on silicon and metals, r²SCAN+rVV10 was off by 0.38 eV on average (70% of their mean size), and too low in 16. On the same structures the error was 0.30 eV (55%) in rev-vdW-DF2, 0.28 eV (51%) in RPBE. These checks, and any counts of repeated searches, are from calculations in our DFT code, another code. On our DFT code's structures for 81 cases, VASP's barriers and energies differed from that code's by a mean 0.016 eV in r²SCAN+rVV10 (1.4% of their mean size), by 0.009 eV or less in HSE06-D3(BJ) and RPBE (under 1%), and by 0.031 eV in rev-vdW-DF2 (3%). In the 38 quickest of 64 cases that were repeated whole, r²SCAN+rVV10's values differed by a median 0.013 eV (1%). But three of those searches ended with another path or site, and had values up to fourfold, or 1.5 eV, apart. RPBE has no dispersion term, so can put a state that dispersion binds, as it does a large adsorbed molecule, far too high. The methods' agreement is therefore also counted without it. A value “on a cluster” is a hybrid's on the slab, corrected to the named method on a cluster that is cut from it, and so isn't independent of that hybrid's."], "members": [{"member": "H", "note": "Its radical was aimed by rule, with no wider search.", "r²SCAN+rVV10": -0.75, "CCSD(T) on a cluster": -0.62, "HSE06-D3(BJ)": -0.65, "rev-vdW-DF2": -0.9, "RPBE": -0.86, "ωB97M-V on a cluster": -0.58}, {"member": "NH₂", "note": "Its own record lists a doubt. Its radical was aimed by rule, with no wider search. It takes a hydrogen bond from an OH at the path's start and at its top saddle.", "r²SCAN+rVV10": -0.89, "CCSD(T) on a cluster": -0.82, "HSE06-D3(BJ)": -0.98, "rev-vdW-DF2": -1.07, "RPBE": -1.04, "ωB97M-V on a cluster": -0.87}, {"member": "O", "note": "Its own record lists a doubt. Its radical was aimed by rule, with no wider search.", "r²SCAN+rVV10": -0.74, "HSE06-D3(BJ)": -0.67, "rev-vdW-DF2": -0.83, "RPBE": -0.87}, {"member": "OH", "note": "Its own record lists a doubt. Its radical was aimed by rule, with no wider search. It takes a hydrogen bond from an OH at the path's start and at its top saddle.", "r²SCAN+rVV10": -1.35, "HSE06-D3(BJ)": -1.39, "rev-vdW-DF2": -1.57, "RPBE": -1.51}], "agreement": {"margin": 0.03, "all methods but CCSD(T) on a cluster and RPBE and ωB97M-V on a cluster": {"on_each_member's_sign": {"agree": 4, "disagree": 0}, "on_each_pair's_order": {"agree": 5, "disagree": 0, "too_close_to_tell": 1}}, "all methods": {"on_each_member's_sign": {"agree": 4, "disagree": 0}, "on_each_pair's_order": {"agree": 5, "disagree": 0, "too_close_to_tell": 1}}, "HSE06-D3(BJ) against r²SCAN+rVV10": {"on_each_member's_sign": {"agree": 4, "disagree": 0}, "on_each_pair's_order": {"agree": 5, "disagree": 0, "too_close_to_tell": 1}, "mean_difference": 0.01, "mean_absolute_difference_as_percent_of_the_mean_size": 8.0, "mean_absolute_difference_in_changes_between_members_as_percent_of_their_mean_size": 34.5}, "rev-vdW-DF2 against r²SCAN+rVV10": {"on_each_member's_sign": {"agree": 4, "disagree": 0}, "on_each_pair's_order": {"agree": 5, "disagree": 0, "too_close_to_tell": 1}, "mean_difference": -0.16, "mean_absolute_difference_as_percent_of_the_mean_size": 17.2, "mean_absolute_difference_in_changes_between_members_as_percent_of_their_mean_size": 21.3}, "RPBE against r²SCAN+rVV10": {"on_each_member's_sign": {"agree": 4, "disagree": 0}, "on_each_pair's_order": {"agree": 5, "disagree": 0, "too_close_to_tell": 1}, "mean_difference": -0.137, "mean_absolute_difference_as_percent_of_the_mean_size": 14.7, "mean_absolute_difference_in_changes_between_members_as_percent_of_their_mean_size": 8.6}, "CCSD(T) on a cluster against r²SCAN+rVV10": {"on_each_member's_sign": {"agree": 2, "disagree": 0}, "on_each_pair's_order": {"agree": 1, "disagree": 0}, "mean_difference": 0.1, "mean_absolute_difference_as_percent_of_the_mean_size": 12.2, "mean_absolute_difference_in_changes_between_members_as_percent_of_their_mean_size": 42.9}, "ωB97M-V on a cluster against r²SCAN+rVV10": {"on_each_member's_sign": {"agree": 2, "disagree": 0}, "on_each_pair's_order": {"agree": 1, "disagree": 0}, "mean_difference": 0.095, "mean_absolute_difference_as_percent_of_the_mean_size": 11.6, "mean_absolute_difference_in_changes_between_members_as_percent_of_their_mean_size": 107.1}}}, {"quantity": "the adsorption energy, in eV", "methods_and_checks": ["Plane-wave PAW DFT on slabs in VASP 6.6.1, with no zero-point terms. A learned potential proposed the structures, r²SCAN+rVV10 converged them, and any other method is a single point on those. This sort of step hasn't been checked against measurements. Where 17 of our saddles' energies from the gas were set against experiments, mostly for small molecules on silicon and metals, r²SCAN+rVV10 was off by 0.38 eV on average (70% of their mean size), and too low in 16. On the same structures the error was 0.30 eV (55%) in rev-vdW-DF2, 0.28 eV (51%) in RPBE. These checks, and any counts of repeated searches, are from calculations in our DFT code, another code. On our DFT code's structures for 81 cases, VASP's barriers and energies differed from that code's by a mean 0.016 eV in r²SCAN+rVV10 (1.4% of their mean size), by 0.009 eV or less in HSE06-D3(BJ) and RPBE (under 1%), and by 0.031 eV in rev-vdW-DF2 (3%). In the 38 quickest of 64 cases that were repeated whole, r²SCAN+rVV10's values differed by a median 0.013 eV (1%). But three of those searches ended with another path or site, and had values up to fourfold, or 1.5 eV, apart. RPBE has no dispersion term, so can put a state that dispersion binds, as it does a large adsorbed molecule, far too high. The methods' agreement is therefore also counted without it. A value “on a cluster” is a hybrid's on the slab, corrected to the named method on a cluster that is cut from it, and so isn't independent of that hybrid's."], "members": [{"member": "NH₂", "note": "Its own record lists a doubt. Its radical was aimed by rule, with no wider search. It takes a hydrogen bond from an OH at the path's start and at its top saddle.", "r²SCAN+rVV10": -0.59, "CCSD(T) on a cluster": -0.58, "HSE06-D3(BJ)": -0.6, "rev-vdW-DF2": -0.6, "RPBE": -0.32, "ωB97M-V on a cluster": -0.58}, {"member": "OH", "note": "Its own record lists a doubt. Its radical was aimed by rule, with no wider search. It takes a hydrogen bond from an OH at the path's start and at its top saddle.", "r²SCAN+rVV10": -0.42, "CCSD(T) on a cluster": -0.33, "HSE06-D3(BJ)": -0.34, "rev-vdW-DF2": -0.47, "RPBE": -0.2, "ωB97M-V on a cluster": -0.33}], "agreement": {"margin": 0.03, "all methods but CCSD(T) on a cluster and RPBE and ωB97M-V on a cluster": {"on_each_member's_sign": {"agree": 2, "disagree": 0}, "on_each_pair's_order": {"agree": 1, "disagree": 0}}, "all methods": {"on_each_member's_sign": {"agree": 2, "disagree": 0}, "on_each_pair's_order": {"agree": 1, "disagree": 0}}, "HSE06-D3(BJ) against r²SCAN+rVV10": {"on_each_member's_sign": {"agree": 2, "disagree": 0}, "on_each_pair's_order": {"agree": 1, "disagree": 0}, "mean_difference": 0.035, "mean_absolute_difference_as_percent_of_the_mean_size": 8.9, "mean_absolute_difference_in_changes_between_members_as_percent_of_their_mean_size": 52.9}, "rev-vdW-DF2 against r²SCAN+rVV10": {"on_each_member's_sign": {"agree": 2, "disagree": 0}, "on_each_pair's_order": {"agree": 1, "disagree": 0}, "mean_difference": -0.03, "mean_absolute_difference_as_percent_of_the_mean_size": 5.9, "mean_absolute_difference_in_changes_between_members_as_percent_of_their_mean_size": 23.5}, "CCSD(T) on a cluster against r²SCAN+rVV10": {"on_each_member's_sign": {"agree": 2, "disagree": 0}, "on_each_pair's_order": {"agree": 1, "disagree": 0}, "mean_difference": 0.05, "mean_absolute_difference_as_percent_of_the_mean_size": 9.9, "mean_absolute_difference_in_changes_between_members_as_percent_of_their_mean_size": 47.1}, "RPBE against r²SCAN+rVV10": {"on_each_member's_sign": {"agree": 2, "disagree": 0}, "on_each_pair's_order": {"agree": 1, "disagree": 0}, "mean_difference": 0.245, "mean_absolute_difference_as_percent_of_the_mean_size": 48.5, "mean_absolute_difference_in_changes_between_members_as_percent_of_their_mean_size": 29.4}, "ωB97M-V on a cluster against r²SCAN+rVV10": {"on_each_member's_sign": {"agree": 2, "disagree": 0}, "on_each_pair's_order": {"agree": 1, "disagree": 0}, "mean_difference": 0.05, "mean_absolute_difference_as_percent_of_the_mean_size": 9.9, "mean_absolute_difference_in_changes_between_members_as_percent_of_their_mean_size": 47.1}}}]}